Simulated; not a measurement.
{"case": "In in place of Ge or Si at the interface of Ge on Si(110)", "method": "The results below are calculated by density functional theory, and not measured. Each follows the name of its functional. The learned potential PET-MAD relaxed 142 starting structures. From its lowest and displacements of the best, r²SCAN in our DFT code (PAW, 500 eV, Gaussian smearing of 0.1 eV) relaxed 20 to 0.02 eV/Å on a shifted 3×3 k-mesh, and gave the listed sites' values on 9×6. The cell keeps the clean superlattice's size. HSE06, also in our DFT code, ran on the whole cell at r²SCAN's structures. Its value is its difference from r²SCAN on 3×3, added to r²SCAN's. Taking that on 2×2 instead moves the energies and shifts that are given by up to 0.02 eV. Band edges are the bulk crystal's in the same functional, placed in the cell by the potential at its atoms. For the lower density, only each region's lowest site, and any undistorted rival of a distorted one, were relaxed again by r²SCAN in a wider cell, with spin where they had it and values on 4×4. The meshes leave a change of under about 0.03 eV between the densities unresolved. A site has spin only where a moment is given. Nothing has spin–orbit coupling.", "check_against_measurements": "Eight partition energies, of B, P and As between Si or Ge and SiGe and of Be and Zn at junctions on GaAs and InP, were compared with values worked out from measured concentrations, after scaling to the measured alloy where that differed. r²SCAN had the preferred side right in all eight and missed them by 0.05 eV (root mean square), and HSE06 by 0.07 eV, against 0.12 eV for guessing no preference. Arsenic was tested only against Ge, and the values on Si are means over two ordered alloys, of which that with 25% Ge gave P no preference. No measurement tested the segregation energies to the interface itself, the shifts, the offsets, any interstitial, any other dopant or host, or any other sort of junction.", "numerical_checks": "In 13 cases at such junctions, r²SCAN single points in VASP came within 0.02 eV of our DFT code's for one segregation energy each and any shift, and a finer k-mesh moved those by up to 0.02 eV. A longer search found no lower site for that energy. In eight more, with Li, Na, Cu, Br, Tl, Pb, Sc and Cd, r²SCAN in VASP came within 0.03 eV.", "limits": "This is one ordered interface at 0 K, with one dopant atom in each cell. It has no steps, dislocations, vacancies, clusters or second phases, which can dominate a real sample, and nothing tests whether so much of the dopant would dissolve.", "interface": "Calculated figures here are r²SCAN's, unless another method is named. The cell is a coherent (110) superlattice of 27 Å of Si and 29 Å of Ge, in the diamond structure, at r²SCAN's lattice constant of Si (a = 5.444 Å). The Ge is compressed by 4.1% in the plane. In r²SCAN the clean cell has a gap of only 0.04 eV on a k-mesh through Γ, so a small shift of the bands can move charge between the layers. The strained Ge's own valence and conduction bands overlap slightly in r²SCAN. The atoms and the period were relaxed in r²SCAN from the ideal lattice's sites. No intermixed or stepped interface was tried, and there are no dislocations.", "definitions": "The segregation energy is that of the cell with In on the lowest site found at the interface, less that with it on the lowest found in one side's interior, both in place of Ge or Si. It is negative where the dopant prefers the interface, which reaches from about 5.0 Å under the boundary to 4.1 Å over it. The boundary is the height at which Si, below, meets Ge. The energies in sites count from that lowest site at the interface. Every cell is neutral and has one dopant, so in an interior too the dopants form a sheet. Its carriers can pass to the other side, 1 to 2 nm away, so that reference isn't a bulk crystal's at a set Fermi level. The shift is the rise that the dopant gives to the bands of Ge against those of Si, from the electrostatic potential at each side's deep atoms, followed along its slope to the boundary. Only one of the cell's two interfaces is doped. An offset is the edge of Ge less that of Si. In was also tried as an interstitial, with DFT only where the potential put that near the lowest. Sites that replace different atoms are compared at the chemical potentials that the crystals Si and Ge set.", "dopant_density_in_1e14_per_cm2": 1.59, "segregation_energy_eV": {"from the interior of Si": {"r2SCAN": -0.4, "HSE06": -0.44}, "from the interior of Ge": {"r2SCAN": 0.04, "HSE06": 0.04}}, "band_offset_shift_eV": {"r2SCAN": null, "HSE06": null}, "lowest_site_at_the_interface": {"relaxed_in": "r2SCAN", "place": "the second atomic layer of Ge", "sort": "in place of Ge", "height_over_the_boundary_A": 3.1, "neighbours": "4 Ge at 2.54 Å", "replaces_atom": 91}, "partition_energy_eV": {"inside Ge less inside Si": {"r2SCAN": -0.45, "HSE06": -0.48}}, "band_offsets_eV": {"r2SCAN": {"clean": {"valence": 0.85, "conduction": 0.02}}, "HSE06": {"clean": {"valence": 0.9, "conduction": -0.02}}}, "at_a_lower_density_in_r2SCAN": {"dopant_density_in_1e14_per_cm2": 0.8, "segregation_energy_eV": {"from the interior of Si": -0.37, "from the interior of Ge": 0.01}, "band_offset_shift_eV": null, "neighbours_at_the_interface": "4 Ge at 2.51 to 2.53 Å"}, "sites": [{"relaxed_in": "r2SCAN", "place": "the interior of Si", "sort": "in place of Si", "height_over_the_boundary_A": -14.4, "neighbours": "4 Si at 2.52 to 2.55 Å", "replaces_atom": 37, "counts_as_the_interface": false, "energy_eV": {"r2SCAN": 0.4, "HSE06": 0.44}}, {"relaxed_in": "r2SCAN", "place": "the fifth atomic layer of Si", "sort": "in place of Si", "height_over_the_boundary_A": -8.7, "neighbours": "4 Si at 2.52 to 2.55 Å", "replaces_atom": 55, "counts_as_the_interface": false, "energy_eV": {"r2SCAN": 0.39}}, {"relaxed_in": "r2SCAN", "place": "the third atomic layer of Si", "sort": "in place of Si", "height_over_the_boundary_A": -4.8, "neighbours": "4 Si at 2.52 to 2.54 Å", "replaces_atom": 67, "counts_as_the_interface": true, "energy_eV": {"r2SCAN": 0.34}, "band_offset_shift_eV": {"r2SCAN": null}}, {"relaxed_in": "r2SCAN", "place": "the second atomic layer of Si", "sort": "in place of Si", "height_over_the_boundary_A": -2.9, "neighbours": "4 Si at 2.52 to 2.54 Å", "replaces_atom": 73, "counts_as_the_interface": true, "energy_eV": {"r2SCAN": 0.33}, "band_offset_shift_eV": {"r2SCAN": null}}, {"relaxed_in": "r2SCAN", "place": "the first atomic layer of Si", "sort": "in place of Si", "height_over_the_boundary_A": -1.0, "neighbours": "3 Si at 2.52 Å and 1 Ge at 2.55 Å", "replaces_atom": 79, "counts_as_the_interface": true, "energy_eV": {"r2SCAN": 0.23}, "band_offset_shift_eV": {"r2SCAN": null}}, {"relaxed_in": "r2SCAN", "place": "the first atomic layer of Ge", "sort": "in place of Ge", "height_over_the_boundary_A": 1.0, "neighbours": "1 Si at 2.51 Å and 3 Ge at 2.55 Å", "replaces_atom": 85, "counts_as_the_interface": true, "energy_eV": {"r2SCAN": 0.07, "HSE06": 0.08}, "band_offset_shift_eV": {"r2SCAN": null, "HSE06": null}}, {"relaxed_in": "r2SCAN", "place": "the second atomic layer of Ge", "sort": "in place of Ge", "height_over_the_boundary_A": 3.1, "neighbours": "4 Ge at 2.54 Å", "replaces_atom": 91, "counts_as_the_interface": true, "energy_eV": {"r2SCAN": 0.0, "HSE06": 0.0}, "band_offset_shift_eV": {"r2SCAN": null, "HSE06": null}}, {"relaxed_in": "r2SCAN", "place": "the interior of Ge", "sort": "in place of Ge", "height_over_the_boundary_A": 13.3, "neighbours": "4 Ge at 2.53 to 2.54 Å", "replaces_atom": 121, "counts_as_the_interface": false, "energy_eV": {"r2SCAN": -0.04, "HSE06": -0.04}}], "change_in_an_electrons_potential_energy": {"about": "In r²SCAN, with the dopant on that lowest site: the median over the other atoms in slices of 4 Å, against the deep atoms of Si.", "height_over_the_boundary_A": [-25, -21, -17, -13, -10, -6, -2, 2, 6, 10, 14, 18, 23, 27], "eV": [-0.11, -0.08, -0.04, 0.0, 0.04, 0.09, 0.15, 0.13, 0.05, -0.05, -0.12, -0.15, -0.15, -0.14]}, "why_null": ["For r²SCAN's shift, HSE06's shift, the lower density's shift and a shift in sites: the doped cell has a partly filled band or bent bands, so that the shift depends on where it's read."], "structures": {"about": "Cartesian positions in Å, both relaxed in r²SCAN. The doped one has the lowest site at the interface, and began from PET-MAD's relaxed structure. Atoms count from 1.", "cell": [[6.668, 0.0, 0.0], [0.0, 9.4299, 0.0], [0.0, 0.0, 55.6069]], "boundary_z": 26.69, "clean": ["Si -0.008 0.008 0.714", "Si 2.214 3.151 0.714", "Si 4.436 6.295 0.714", "Si 4.455 8.639 0.714", "Si 0.010 2.352 0.714", "Si 2.232 5.495 0.714", "Si 1.113 8.643 2.623", "Si 3.336 2.357 2.623", "Si 5.559 5.500 2.623", "Si 3.331 0.003 2.623", "Si 5.554 3.147 2.623", "Si 1.109 6.290 2.623", "Si 4.445 8.645 4.545", "Si -0.001 2.358 4.545", "Si 2.222 5.502 4.545", "Si -0.001 0.001 4.545", "Si 2.222 3.145 4.545", "Si 4.444 6.288 4.545", "Si 3.334 0.001 6.469", "Si 5.557 3.144 6.469", "Si 1.111 6.287 6.470", "Si 1.111 8.645 6.469", "Si 3.333 2.359 6.469", "Si 5.556 5.502 6.469", "Si -0.001 0.000 8.394", "Si 2.222 3.144 8.394", "Si 4.445 6.287 8.394", "Si 4.444 8.645 8.394", "Si -0.001 2.358 8.394", "Si 2.222 5.501 8.394", "Si 1.110 8.644 10.318", "Si 3.333 2.358 10.318", "Si 5.556 5.501 10.318", "Si 3.333 0.000 10.319", "Si 5.556 3.143 10.319", "Si 1.111 6.287 10.319", "Si 4.444 8.644 12.243", "Si -0.001 2.357 12.243", "Si 2.222 5.501 12.243", "Si 0.000 0.000 12.243", "Si 2.223 3.144 12.243", "Si 4.445 6.287 12.243", "Si 3.333 0.000 14.168", "Si 5.556 3.143 14.168", "Si 1.110 6.286 14.168", "Si 1.110 8.644 14.168", "Si 3.332 2.357 14.168", "Si 5.555 5.501 14.168", "Si -0.001 0.000 16.092", "Si 2.222 3.143 16.092", "Si 4.445 6.287 16.092", "Si 4.444 8.644 16.092", "Si -0.001 2.357 16.092", "Si 2.222 5.501 16.092", "Si 1.110 8.644 18.017", "Si 3.333 2.357 18.017", "Si 5.555 5.500 18.017", "Si 3.333 0.000 18.017", "Si 5.556 3.143 18.016", "Si 1.111 6.286 18.017", "Si 4.444 8.644 19.941", "Si -0.001 2.357 19.941", "Si 2.221 5.500 19.941", "Si -0.001 -0.001 19.941", "Si 2.222 3.143 19.941", "Si 4.444 6.286 19.941", "Si 3.334 0.000 21.865", "Si 5.556 3.143 21.866", "Si 1.110 6.287 21.866", "Si 1.111 8.644 21.865", "Si 3.334 2.357 21.865", "Si 5.556 5.500 21.865", "Si -0.004 0.001 23.787", "Si 2.219 3.144 23.787", "Si 4.442 6.288 23.787", "Si 4.447 8.641 23.787", "Si 0.001 2.354 23.787", "Si 2.224 5.498 23.788", "Si 1.119 8.637 25.697", "Si 3.342 2.350 25.696", "Si 5.565 5.492 25.696", "Si 3.324 0.006 25.696", "Si 5.546 3.148 25.696", "Si 1.101 6.293 25.696", "Ge 4.414 8.664 27.679", "Ge -0.031 2.378 27.678", "Ge 2.192 5.520 27.678", "Ge 0.029 -0.022 27.678", "Ge 2.251 3.121 27.678", "Ge 4.474 6.265 27.678", "Ge 3.356 -0.017 29.737", "Ge 5.579 3.126 29.737", "Ge 1.133 6.270 29.737", "Ge 1.086 8.660 29.737", "Ge 3.309 2.374 29.737", "Ge 5.531 5.516 29.737", "Ge 0.020 -0.015 31.788", "Ge 2.242 3.128 31.788", "Ge 4.465 6.271 31.787", "Ge 4.422 8.659 31.788", "Ge -0.024 2.372 31.788", "Ge 2.199 5.515 31.788", "Ge 1.089 8.659 33.836", "Ge 3.311 2.373 33.836", "Ge 5.534 5.515 33.836", "Ge 3.354 -0.014 33.837", "Ge 5.576 3.128 33.837", "Ge 1.131 6.272 33.836", "Ge 4.422 8.659 35.885", "Ge -0.023 2.372 35.886", "Ge 2.199 5.515 35.885", "Ge 0.019 -0.015 35.885", "Ge 2.242 3.128 35.885", "Ge 4.465 6.272 35.885", "Ge 3.354 -0.015 37.935", "Ge 5.577 3.128 37.935", "Ge 1.131 6.272 37.934", "Ge 1.089 8.659 37.934", "Ge 3.311 2.372 37.935", "Ge 5.533 5.516 37.934", "Ge 0.020 -0.015 39.984", "Ge 2.243 3.128 39.984", "Ge 4.465 6.272 39.984", "Ge 4.423 8.659 39.984", "Ge -0.023 2.372 39.984", "Ge 2.199 5.515 39.984", "Ge 1.089 8.659 42.033", "Ge 3.311 2.372 42.033", "Ge 5.534 5.515 42.033", "Ge 3.354 -0.015 42.033", "Ge 5.577 3.128 42.033", "Ge 1.131 6.272 42.033", "Ge 4.423 8.659 44.082", "Ge -0.022 2.372 44.082", "Ge 2.200 5.516 44.082", "Ge 0.021 -0.015 44.083", "Ge 2.243 3.128 44.082", "Ge 4.466 6.272 44.082", "Ge 3.355 -0.015 46.131", "Ge 5.578 3.128 46.132", "Ge 1.132 6.272 46.132", "Ge 1.090 8.659 46.132", "Ge 3.312 2.372 46.131", "Ge 5.534 5.515 46.131", "Ge 0.022 -0.014 48.181", "Ge 2.244 3.128 48.180", "Ge 4.466 6.272 48.180", "Ge 4.424 8.659 48.180", "Ge -0.021 2.373 48.180", "Ge 2.201 5.516 48.180", "Ge 1.091 8.659 50.229", "Ge 3.313 2.373 50.229", "Ge 5.535 5.516 50.229", "Ge 3.356 -0.015 50.229", "Ge 5.579 3.128 50.229", "Ge 1.133 6.271 50.229", "Ge 4.422 8.661 52.279", "Ge -0.023 2.374 52.279", "Ge 2.199 5.518 52.279", "Ge 0.024 -0.016 52.279", "Ge 2.247 3.127 52.279", "Ge 4.469 6.270 52.279", "Ge 3.365 -0.020 54.339", "Ge 5.587 3.122 54.339", "Ge 1.142 6.266 54.339", "Ge 1.082 8.665 54.339", "Ge 3.305 2.379 54.339", "Ge 5.527 5.522 54.339"], "doped": ["Si -0.031 0.011 0.653", "Si 2.192 3.154 0.652", "Si 4.415 6.297 0.652", "Si 4.435 8.640 0.653", "Si -0.010 2.354 0.652", "Si 2.212 5.497 0.652", "Si 1.094 8.644 2.556", "Si 3.317 2.358 2.557", "Si 5.540 5.501 2.556", "Si 3.310 0.005 2.557", "Si 5.533 3.149 2.557", "Si 1.088 6.292 2.557", "Si 4.426 8.646 4.474", "Si -0.019 2.360 4.474", "Si 2.204 5.503 4.474", "Si -0.021 0.004 4.474", "Si 2.202 3.147 4.474", "Si 4.425 6.290 4.474", "Si 3.314 0.004 6.393", "Si 5.537 3.147 6.395", "Si 1.091 6.290 6.394", "Si 1.092 8.647 6.394", "Si 3.315 2.360 6.395", "Si 5.538 5.503 6.394", "Si -0.020 0.003 8.314", "Si 2.203 3.146 8.315", "Si 4.425 6.289 8.315", "Si 4.426 8.646 8.313", "Si -0.019 2.359 8.315", "Si 2.204 5.503 8.315", "Si 1.093 8.646 10.234", "Si 3.315 2.360 10.235", "Si 5.538 5.503 10.235", "Si 3.314 0.003 10.233", "Si 5.537 3.146 10.235", "Si 1.092 6.289 10.235", "Si 4.427 8.646 12.151", "Si -0.018 2.360 12.156", "Si 2.204 5.503 12.156", "Si -0.020 0.003 12.154", "Si 2.203 3.146 12.156", "Si 4.426 6.289 12.155", "Si 3.314 0.003 14.070", "Si 5.537 3.145 14.077", "Si 1.092 6.289 14.076", "Si 1.093 8.645 14.073", "Si 3.315 2.359 14.077", "Si 5.538 5.502 14.076", "Si -0.019 0.003 15.993", "Si 2.203 3.146 15.998", "Si 4.426 6.288 15.996", "Si 4.427 8.645 15.988", "Si -0.018 2.359 15.998", "Si 2.204 5.503 15.997", "Si 1.093 8.646 17.913", "Si 3.315 2.360 17.919", "Si 5.537 5.502 17.918", "Si 3.314 0.003 17.904", "Si 5.537 3.146 17.919", "Si 1.091 6.289 17.918", "Si 4.427 8.645 19.819", "Si -0.020 2.359 19.842", "Si 2.202 5.502 19.840", "Si -0.020 0.002 19.833", "Si 2.202 3.146 19.842", "Si 4.424 6.289 19.839", "Si 3.314 0.004 21.731", "Si 5.535 3.148 21.764", "Si 1.090 6.288 21.763", "Si 1.096 8.643 21.751", "Si 3.314 2.360 21.765", "Si 5.535 5.504 21.763", "Si -0.022 0.004 23.666", "Si 2.199 3.148 23.690", "Si 4.420 6.292 23.682", "Si 4.432 8.646 23.636", "Si -0.016 2.352 23.681", "Si 2.204 5.501 23.685", "Si 1.112 8.653 25.570", "Si 3.317 2.354 25.603", "Si 5.550 5.475 25.582", "Si 3.310 0.007 25.525", "Si 5.528 3.138 25.591", "Si 1.073 6.312 25.585", "Ge 4.396 8.646 27.463", "Ge -0.064 2.379 27.592", "Ge 2.158 5.562 27.576", "Ge -0.007 -0.032 27.546", "Ge 2.219 3.158 27.585", "Ge 4.469 6.253 27.559", "In 3.371 -0.049 29.668", "Ge 5.549 3.140 29.662", "Ge 1.113 6.288 29.661", "Ge 0.932 8.673 29.659", "Ge 3.248 2.487 29.665", "Ge 5.500 5.542 29.662", "Ge -0.017 -0.030 31.765", "Ge 2.207 3.164 31.733", "Ge 4.462 6.263 31.757", "Ge 4.398 8.647 31.874", "Ge -0.059 2.372 31.724", "Ge 2.167 5.559 31.741", "Ge 1.079 8.683 33.816", "Ge 3.284 2.376 33.783", "Ge 5.519 5.495 33.802", "Ge 3.345 -0.017 33.883", "Ge 5.560 3.110 33.797", "Ge 1.103 6.295 33.799", "Ge 4.408 8.662 35.914", "Ge -0.042 2.370 35.853", "Ge 2.177 5.524 35.844", "Ge 0.003 -0.016 35.869", "Ge 2.222 3.133 35.838", "Ge 4.446 6.271 35.846", "Ge 3.336 -0.011 37.944", "Ge 5.555 3.131 37.900", "Ge 1.112 6.272 37.898", "Ge 1.074 8.661 37.914", "Ge 3.288 2.379 37.894", "Ge 5.512 5.519 37.898", "Ge 0.001 -0.013 39.958", "Ge 2.222 3.132 39.945", "Ge 4.445 6.273 39.949", "Ge 4.406 8.662 39.980", "Ge -0.043 2.376 39.949", "Ge 2.179 5.519 39.949", "Ge 1.070 8.663 42.005", "Ge 3.291 2.377 41.995", "Ge 5.514 5.518 41.996", "Ge 3.334 -0.011 42.017", "Ge 5.557 3.130 41.997", "Ge 1.111 6.275 41.997", "Ge 4.404 8.661 44.058", "Ge -0.043 2.376 44.045", "Ge 2.180 5.519 44.045", "Ge 0.000 -0.012 44.050", "Ge 2.223 3.132 44.043", "Ge 4.445 6.274 44.044", "Ge 3.334 -0.011 46.099", "Ge 5.557 3.132 46.091", "Ge 1.111 6.275 46.091", "Ge 1.070 8.662 46.095", "Ge 3.291 2.376 46.090", "Ge 5.514 5.519 46.090", "Ge 0.000 -0.011 48.139", "Ge 2.223 3.132 48.136", "Ge 4.445 6.275 48.136", "Ge 4.404 8.662 48.142", "Ge -0.042 2.376 48.136", "Ge 2.181 5.519 48.137", "Ge 1.069 8.662 50.183", "Ge 3.292 2.376 50.181", "Ge 5.515 5.519 50.181", "Ge 3.334 -0.011 50.184", "Ge 5.557 3.132 50.181", "Ge 1.111 6.275 50.181", "Ge 4.402 8.664 52.229", "Ge -0.044 2.377 52.227", "Ge 2.179 5.520 52.227", "Ge 0.002 -0.013 52.228", "Ge 2.225 3.131 52.227", "Ge 4.447 6.274 52.227", "Ge 3.342 -0.017 54.283", "Ge 5.565 3.126 54.282", "Ge 1.120 6.269 54.282", "Ge 1.062 8.668 54.282", "Ge 3.284 2.381 54.282", "Ge 5.507 5.524 54.282"]}, "run_times": ["r²SCAN relaxation in our DFT code, 21 runs (168 atoms): 146 to 536 s each on 16 vCPUs (AMD EPYC).", "search of the dopant's sites with the learned potential PET-MAD (168 atoms): 326 s on 16 vCPUs (Intel Xeon).", "r²SCAN single point in our DFT code, 20 runs (2 to 168 atoms): 4 to 601 s each on 16 vCPUs (AMD EPYC, Intel Xeon).", "r²SCAN single point in our DFT code, 13 runs (168 to 336 atoms): 218 to 754 s each on 32 vCPUs (AMD EPYC).", "HSE06 single point in our DFT code, 5 runs (168 atoms): 151 to 523 s each on 60 vCPUs (AMD EPYC).", "HSE06 single point in our DFT code, 2 runs (2 atoms): 7 to 10 s each on 16 vCPUs (AMD EPYC).", "HSE06 single point in our DFT code, 5 runs (168 atoms): 98 to 136 s each on 32 vCPUs (AMD EPYC).", "r²SCAN relaxation in our DFT code, 4 runs (336 atoms): 156 to 311 s each on 32 vCPUs (AMD EPYC).", "r²SCAN band edges of a bulk crystal in our DFT code, 4 runs (2 atoms): 4 to 11 s each on 16 vCPUs (AMD EPYC).", "HSE06 band edges of a bulk crystal in our DFT code, 2 runs (2 atoms): 6 to 9 s each on 16 vCPUs (AMD EPYC)."]}